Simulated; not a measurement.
{"formula": "U3Ir3Sb4", "space_group": "I-43d", "property": "vacancy", "of": {"defect": "Sb vacancy", "charge": 0}, "method": {"name": "r²SCAN supercell, relaxed in a fixed cell", "program": "dft", "known_error": "In 25 pure metals the vacancy's energy was 0.3 eV from the measured one on average and up to 1.1 eV off; no alloy or metallic compound was checked, and of magnetic compounds only two oxides, whose O vacancies were 0.3 and 0.9 eV too high."}, "notes": ["It is in a ferrimagnetic supercell of 60 atoms that repeats every 9.7 Å.", "In the compound the chemical potential of Sb is at most its element's, and wherever it is lower, the vacancy costs less by as much.", "The values leave out spin–orbit coupling.", "The remaining notes are on the crystal's structure and ground state.", "A partly filled 5f shell has several states in r²SCAN, and a calculation can end in one that is up to 0.1 eV per atom above the lowest, with another gap and another ranking of the magnetic orders. In our tests, r²SCAN's volumes for metals with moments on uranium ran from 4% too small to 7% too large.", "DFT can miss strong correlation in the 5f bands of uranium, so the real states at the Fermi level may be quite different.", "r²SCAN can give a metal moments that are too large, or that the real one lacks, and can choose the wrong order."], "caution": "Some of these results are doubtful; see the notes after them.", "structure": {"cell": {"a": 9.683}, "sites": [["U", "12a", 0.375, 0, 0.25], ["Ir", "12b", 0.875, 0, 0.25], ["Sb", "16c", 0.0835, 0.0835, 0.0835]], "relaxed_in": "r²SCAN", "starting_structure": "a calculated one from the Materials Project"}, "values": {"formation_energy_with_its_atom_put_in_its_element_eV": 2.34, "the_same_with_no_atom_moved_eV": 2.89, "element_as": "rhombohedral Sb (space group R-3m)", "change_of_net_moment_muB": null}, "ground_state": {"method": "r²SCAN", "program": "dft", "energy_above_hull_meV_per_atom": 0, "magnetic_order": "ferrimagnetic", "kind_of_order_is_decided_in_this_method": false}, "notes_on_the_results": {"notes": ["Another defect let the crystal relax to a form that is 4 meV per atom lower, so the crystal may be unstable, though in a metal so small a gain may come from the sampling of k-points.", "A magnetic order or a slight distortion makes its Sb atoms unlike, and this is the cheapest that was calculated. The energy with no atom moved is rough, since it adds the gain by relaxing as found on the relaxation's coarser k-points.", "Relaxing moves the nearest atoms: 3 Ir by 0.22 Å outwards.", "The defect could be counted from the undistorted perfect supercell, which has 13.9 μB, or from the one relaxed without it, which has 13.4, so its moment is unsure.", "A learned potential (PET-OMat) gave DFT its first guesses. It also pushed the atoms around this vacancy to look for other minima, and the lowest that it reached in that way led DFT to a higher form. Also relaxed: another Sb from its first guess, at the same energy (its largest move is Ir's 0.25 Å); Sb from a pushed guess, 0.41 eV higher (its largest move is Ir's 2.17 Å and its shortest new contact is Ir–Ir at 2.71 Å); another Sb from a pushed guess, 0.41 eV higher (its largest move is Ir's 2.17 Å and its shortest new contact is Ir–Ir at 2.70 Å). Part of that comparison is only on the relaxation's coarser k-points.", "The supercell may have ended in another state of the 5f electrons than the perfect crystal, which would shift this energy.", "The remaining notes are on the crystal's structure and ground state.", "The ground state's moments on uranium are the spins alone, without the orbital moments that spin–orbit coupling brings. The real moments on uranium, and their order, may be quite different, and in many such metals they vanish.", "The magnetic order is undecided, since the lowest states are too close to rank with confidence.", "A distortion to a lower symmetry strains the crystal by up to 0.4% and shifts atoms by up to 0.04 Å, which is averaged out in the structure that is given."]}, "run_times": {"this_property": ["The learned potential PET-OMat, relaxations of a supercell with a vacancy (59 atoms, 2 defect positions): 38 s on 16 vCPUs (AMD EPYC).", "r²SCAN relaxation in a fixed cell, 5 runs (15 k-points, spin-polarised): from 14 min (60 atoms, 6 steps) to 21 min (59 atoms, 10 steps) on 16 vCPUs (AMD EPYC), summing to 88 min.", "r²SCAN single point, 3 runs (spin-polarised): from 14 min (59 atoms, 15 k-points) to 18 min (20 atoms, 360 k-points) on 16 vCPUs (AMD EPYC), summing to 46 min.", "r²SCAN single point (20 atoms, 45 k-points, spin-polarised): 1.7 min on 4 vCPUs (AMD EPYC).", "r²SCAN single point, 3 runs (120 k-points, spin-polarised): from 34 min to 37 min (both of those: 59 atoms) on 32 vCPUs (AMD EPYC), summing to 1.8 h.", "Together these used 94 vCPU-hours.", "Its runs, timed or not, include those on the perfect crystal, but not any shared ones behind its element's energy."]}}